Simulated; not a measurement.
{"formula": "CoNi9Pt2", "space_group": "P4/mmm", "property": "Bader charges", "method": {"name": "r²SCAN, with Bader's analysis of the density", "program": "our DFT code", "known_error": "In our tests on over 100 crystals, our DFT code's and VASP's mean charges of an element differed by 0.01 e in the median, and by about 0.3 e at most, in perchlorates, where our DFT code's match a calculation with all the electrons."}, "notes": ["Sites are numbered by element in the order of the structure's list, and are given only where an element's atoms differ by 0.05 e or more.", "A Bader charge is not an oxidation state: in a salt it's usually smaller, and in an alloy it also counts how the atoms share the space.", "Our own script averages the atoms' charges, and gives any maximum of the density on a bond between two like atoms of a non-metal or metalloid to those atoms.", "Electrons between the atoms, as in an electride, count as an atom's unless the density has a maximum there.", "The values leave out spin–orbit coupling.", "The remaining notes are on the crystal's structure and ground state.", "r²SCAN puts the magnetic metals Cr, Fe and Co too low in energy beside many of their compounds, so one that has been made can seem unstable, most of all where that element is among its competing phases.", "r²SCAN can give a metal moments that are too large, or that the real one lacks, and can choose the wrong order."], "values": {"mean_charges_e": {"Co": 0.24, "Ni": 0.13, "Pt": -0.69}, "charges_of_unlike_sites_e": {"Ni1": -0.07, "Ni2": 0.24, "Ni3": 0.22, "Ni4": 0.07}, "mean_basin_volumes_Å3": {"Co": 10.4, "Ni": 10.4, "Pt": 16.6}}, "structure": {"cell": {"a": 3.603, "c": 10.601}, "sites": [["Co", "1a", 0, 0, 0], ["Ni", "1c", 0.5, 0.5, 0], ["Ni", "2e", 0, 0.5, 0.5], ["Ni", "2h", 0.5, 0.5, 0.3277], ["Ni", "4i", 0, 0.5, 0.1555], ["Pt", "2g", 0, 0, 0.3289]], "relaxed_in": "r²SCAN", "starting_structure": "a calculated one from the Alexandria database"}, "ground_state": {"method": "r²SCAN", "program": "our DFT code", "energy_above_hull_meV_per_atom": 9, "magnetic_order": "ferromagnetic"}, "run_times": {"this_property": ["Our DFT code, r²SCAN single point with Bader charges (12 atoms, 784 k-points, spin-polarised): 59 s on 16 vCPUs (AMD EPYC)."]}}